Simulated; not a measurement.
{"formula": "PdSO4", "space_group": "P4_2/m", "property": "lattice thermal conductivity", "of": {"temperature_K": 600}, "method": {"name": "the phonons' Boltzmann equation with three-phonon, four-phonon and isotope scattering, and wave-like tunnelling between branches, on forces from r²SCAN", "program": "The DFT code, phono3py 4.13 and FourPhonon 1.3, with our own scripts for the force constants", "known_error": "In our test of r²SCAN near 300 K on 44 crystals that are bonded in three dimensions, it lay typically 13% above single crystals' measured values and 50% above polycrystals', and one in ten was off by a factor of 2."}, "notes": ["The crystal is taken as perfectly ordered, and any mixing of its elements on one kind of site, as in a solid solution, would usually lower the conductivity, and greatly if their masses differ widely.", "The conductivity is a mean over directions, for the perfect lattice as it is at 0 K, whether or not that survives to this temperature.", "The force constants were fitted to the forces in 118 randomly displaced supercells, with Born charges found by perturbation theory with r²SCAN.", "The strongest bonds set the cubic forces' share, which says little of a loosely held atom.", "The carriers' medians are weighted by the heat that each mode carries, and that of the free path needn't be the product of the other two. These medians follow whichever modes still carry the heat, so more scattering can raise them.", "Branches are counted from the lowest at each wavevector.", "The phonons' mesh has 845 wavevectors, and a listed mode's share of the heat is that of all its equivalent wavevectors together. The modes nearest Γ also stand for the longer waves that the mesh misses, so their shares, and those of the lowest frequencies, depend on the mesh. The four-phonon rates are sampled at random, so the lifetime and share of a mode that is scattered mostly that way can be far off.", "Tunnelling between branches is in the conductivity, and is left out of the shares of the heat and of the medians.", "Wavevectors q are in the reciprocal axes of the conventional cell.", "The remaining notes are on the crystal's structure and ground state.", "In our tests on compounds of Rh, Ir, Pd, Pt or Au with oxygen or a halogen, the gap in r²SCAN was typically 30 to 50% narrower than HSE06's, which may itself be too wide."], "caution": "Some of these results are doubtful; see the notes after them.", "values": {"conductivity_W_per_m_K": 6.2, "conductivity_by_axis_W_per_m_K": {"a": 6.0, "b": 6.0, "c": 6.8}, "isotopically_pure_conductivity_W_per_m_K": 6.3, "conductivity_in_100_nm_grains_W_per_m_K": 4.8, "conductivity_by_axis_within_one_100_nm_grain_W_per_m_K": {"a": 4.5, "b": 4.5, "c": 5.2}, "frequency_below_which_heat_is_carried_in_100_nm_grains_cm-1": {"50%": 85, "90%": 186}, "percent_of_heat_by_the_lowest_three_branches_in_100_nm_grains": 59, "lattice_thermal_diffusivity_mm2_per_s": 2.4, "isochoric_heat_capacity_MJ_per_m3_K": 2.59, "heat_carriers": {"median_free_path_nm": 19, "median_speed_km_per_s": 2.5, "median_lifetime_ps": 6.9, "percent_of_heat_capacity_that_carries_half_the_heat": 2.2}, "frequency_below_which_heat_is_carried_cm-1": {"50%": 69, "90%": 167}, "percent_of_heat_by_frequency_cm-1": {"0 to 25": 14, "25 to 50": 21, "50 to 75": 18, "75 to 100": 15, "100 to 125": 11, "125 to 150": 8, "150 to 175": 4, "175 to 200": 2, "200 to 225": 2, "over 225": 5}, "percent_of_heat_by_branch": {"1": 17, "2": 22, "3": 27, "4": 5, "5": 8, "6": 4, "7 to 36": 16}, "modes_that_carry_the_most_heat": [{"branch": 3, "at": "q = (1/13, 0, 1/5)", "equivalent_wavevectors": 8, "frequency_cm-1": 49, "speed_km_per_s": 5.8, "lifetime_ps": 13, "percent_of_heat": 3.0}, {"branch": 3, "at": "q = (1/13, 1/13, 1/5)", "equivalent_wavevectors": 8, "frequency_cm-1": 52, "speed_km_per_s": 5.5, "lifetime_ps": 15, "percent_of_heat": 2.6}, {"branch": 1, "at": "q = (1/13, 0, 0)", "equivalent_wavevectors": 4, "frequency_cm-1": 9, "speed_km_per_s": 2.1, "lifetime_ps": 150, "percent_of_heat": 2.3}, {"branch": 3, "at": "q = (1/13, 0, 0)", "equivalent_wavevectors": 4, "frequency_cm-1": 22, "speed_km_per_s": 3.7, "lifetime_ps": 49, "percent_of_heat": 2.2}, {"branch": 3, "at": "q = (1/13, 1/13, 0)", "equivalent_wavevectors": 4, "frequency_cm-1": 27, "speed_km_per_s": 3.6, "lifetime_ps": 42, "percent_of_heat": 1.6}, {"branch": 2, "at": "q = (1/13, 0, 1/5)", "equivalent_wavevectors": 8, "frequency_cm-1": 24, "speed_km_per_s": 2.9, "lifetime_ps": 27, "percent_of_heat": 1.5}, {"branch": 3, "at": "q = (0, 0, 1/5)", "equivalent_wavevectors": 2, "frequency_cm-1": 48, "speed_km_per_s": 6.2, "lifetime_ps": 16, "percent_of_heat": 1.5}, {"branch": 2, "at": "q = (1/13, 0, 0)", "equivalent_wavevectors": 4, "frequency_cm-1": 10, "speed_km_per_s": 1.8, "lifetime_ps": 110, "percent_of_heat": 1.2}], "heat_capacity_weighted_anharmonic_linewidth_percent_of_frequency": 2.5, "cubic_forces_at_classical_thermal_displacements_percent_of_harmonic": 19, "four_phonon_percent_of_heat_carrying_phonons_scattering": 23, "tunnelling_percent_of_conductivity": 5}, "structure": {"cell": {"a": 4.302, "c": 8.877}, "sites": [["Pd", "2c", 0, 0.5, 0], ["S", "2e", 0, 0, 0.25], ["O", "8k", 0.1872, 0.217, 0.1569]], "relaxed_in": "r²SCAN", "starting_structure": "a calculated one from the Open Quantum Materials Database"}, "ground_state": {"method": "r²SCAN", "program": "dft", "energy_above_hull_meV_per_atom": 0, "magnetic_order": "none"}, "notes_on_the_results": {"notes": ["The conductivity would be 34% higher without four-phonon scattering, and 1% lower in the relaxation-time approximation.", "Our own correction for the longest sound waves, which phono3py's mesh samples poorly, gives 8% of the conductivity.", "The grains' walls are taken to scatter every phonon. The conductivity in grains includes 0.33 W/(m K) of tunnelling, which was calculated again with the walls' scattering added to the modes' widths. The values by axis within one grain include tunnelling.", "Tunnelling isn't calculated again for the mean values without four-phonon scattering and with one isotope of each element, but is held at 0.33 W/(m K).", "By the fitted force constants, the lowest optical mode at Γ is 88 cm⁻¹, moving the atoms mostly perpendicular to c, with 79% of its kinetic energy on O and 21% on S; and the lowest mode of the waves that double the cell, at Z, is 27 cm⁻¹, moving the atoms mostly perpendicular to c, with 41% of its kinetic energy on Pd, 39% on O and 19% on S. Under 40 cm⁻¹ the fit can be off by tens of cm⁻¹, and can hide a weak instability. A mode can be low because its atoms are heavy, so these shares needn't show which atom is held most loosely.", "A separate calculation of its harmonic spectrum, by frozen waves, found no imaginary mode at its own wavevectors."]}, "run_times": {"this_property": ["Drawing of randomly displaced supercells: 2 s on 4 vCPUs (Intel Xeon).", "r²SCAN single point, 68 runs: from 6 s (60 atoms, 8 k-points) to 21 s (60 atoms, 3×3×3 k-mesh) on 16 vCPUs, summing to 12 min.", "r²SCAN single point, 54 runs: from 16 s (36 atoms, 12 k-points) to 25 s (48 atoms, 8 k-points) on 4 vCPUs (AMD EPYC), summing to 19 min.", "r²SCAN DFPT permittivity and Born charges with their ground state (12 atoms, 100 k-points, further k-points of its own for the field's response): 8 s on 16 vCPUs (AMD EPYC).", "phono3py and FourPhonon, phonon Boltzmann transport with three-phonon scattering and randomly sampled four-phonon processes, after a fit of force constants to given forces (12 atoms, 845 three-phonon q-points): 4.0 min on 16 vCPUs (AMD EPYC).", "Together these used 5.5 vCPU-hours."]}}